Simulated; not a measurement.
{"formula": "Cu3TaS4", "space_group": "P-43m", "property": "point defect", "of": {"defect": "S vacancy"}, "method": {"name": "r²SCAN supercell at one k-point, searched from several starting structures in PBEsol, corrected for its size, and set against HSE06's band edges", "program": "VASP 6.6.1, with our DFT code for the band edges and the permittivity, and pydefect 0.10.1 for the correction", "known_error": "Seven anion vacancies' levels were 0.6 eV from measured ones on average; formation energies were 0.5 eV off for Schottky and Frenkel pairs, nearly all in halides, and a like calculation of neutral oxygen vacancies was 0.8 eV off."}, "notes": ["Charges from +2 to −2 were calculated, in a supercell of 48 atoms whose images lie 9.5 Å apart. There, at one mean-value k-point, away from Γ, VASP relaxed eleven defect structures with PBEsol, and then, with r²SCAN, the best at each charge that the defect held. A relaxation stops, often at its first step in the second functional, once it is predicted to gain under 4 meV more in the first or 8 meV in the second, and that gain is counted. One that runs out of steps may have up to 50 meV left. The size correction (after Kumagai and Oba) uses a static permittivity of 6.1.", "The remaining notes are on the crystal's structure and ground state.", "r²SCAN puts Cu's and Ag's filled d levels too high, so such a compound's gap is typically 0.6 to 1.1 eV too narrow, and can close."], "caution": "Some of these results are doubtful; see the notes after them.", "values": {"host_band_gap_eV": 2.92, "stable_charges": [1, 0, -1], "further_charges_may_be_stable": true, "transition_levels": [{"charges": "+1/0", "above_valence_band_eV": 1.08, "below_conduction_band_eV": 1.84}, {"charges": "0/-1", "above_valence_band_eV": 2.39, "below_conduction_band_eV": 0.53}], "formation_energy_with_fermi_level_at_valence_band_top_eV": {"+1": 2.09, "0": 3.17, "-1": 5.56, "-2": 8.71}, "formation_energy_with_fermi_level_in_mid_gap_eV": 3.17, "growth_for_these_energies": {"favours_the_defect": "most", "chemical_potentials_from_elements_at_0_K_eV": {"S": -0.97}, "in_equilibrium_with": ["elemental Cu", "solid Cu₂Ta₃S₆ from the Materials Project"]}, "opposite_growth": {"chemical_potentials_from_elements_at_0_K_eV": {"S": 0.0}, "in_equilibrium_with": ["elemental S"], "adds_to_formation_energy_eV": 0.97}, "unpaired_electrons": {"+1": 1, "0": 0, "-1": 1}, "capture_of_a_carrier": {"charge_before": 1, "captures": "electron", "zero_phonon_line_eV": 1.84, "relaxation_energy_eV": 0.46, "mean_phonon_energy_meV": 10, "huang_rhys_factor": null, "classical_barrier_to_nonradiative_capture_eV": null, "emission_peak_if_radiative_eV": 1.38, "emission_width_at_300_K_eV": 0.36}}, "structure": {"cell": {"a": 5.493}, "sites": [["Cu", "3c", 0, 0.5, 0.5], ["Ta", "1b", 0.5, 0.5, 0.5], ["S", "4e", 0.2576, 0.2576, 0.2576]], "relaxed_in": "r²SCAN", "starting_structure": "a calculated one from the Materials Project"}, "ground_state": {"method": "r²SCAN", "program": "our DFT code", "energy_above_hull_meV_per_atom": 0, "magnetic_order": "none"}, "notes_on_the_results": {"notes": ["Aligned by the mean electrostatic potential, HSE06's valence-band top lies 0.64 eV below r²SCAN's, and its conduction-band bottom 0.18 eV above r²SCAN's, whose gap is 2.10 eV with the supercell's settings. These values leave out spin–orbit coupling, which narrows the ground state's gap by 0.05 eV. Unless it is said below, a deep level stays put while those edges move, so its depth changes by that edge's shift.", "At a charge of +1, with one unpaired electron and 81% of the atoms' spin on one Ta, its nearest Ta (at first 2.31 Å away) moves about 0.05 Å outwards, and its 3 nearest Cu (at first 2.36 Å away) move about 0.4 Å outwards. At a charge of 0, its nearest Ta (at first 2.31 Å away) moves about 0.1 Å outwards, and its 3 nearest Cu (at first 2.36 Å away) move by up to 0.2 Å inwards. At a charge of −1, with one unpaired electron and 45% of the atoms' spin on one Ta, its nearest Ta (at first 2.31 Å away) moves about 0.05 Å outwards, and its 3 nearest Cu (at first 2.36 Å away) move by up to 0.4 Å inwards.", "At a charge of +1 the defect can capture an electron from the conduction-band bottom, which frees 1.84 eV. The atoms then move, by 7.7 amu^½ Å in mass-weighted distance, and give 0.46 eV to phonons, so the emission peaks at 1.38 eV. By the forces that set off that motion, the phonons' mean energy is 10 meV. That makes the band 0.16 eV wide at half its height in the cold, and 0.36 eV at 300 K. The classical barrier to capture and the Huang–Rhys factor are too sensitive to the small forces that were left on the initial structure to be given. Any error in HSE06's gap passes into these energies. Stiff modes rule the phonons' mean energy, so a Huang–Rhys factor made from it would be a lower bound. In our tests in GaN, this method's emission peaks were 0.15 to 0.9 eV too low.", "This method gives each carrier all of its band edge's move from r²SCAN to HSE06, or none of it, though a carrier may really take a part. Carriers that several atoms near the defect share are given none, which may leave the calculated state too low at a charge of +2. So the energy at a charge of +2 turns on that, and isn't settled.", "These numbers aren't settled, and are only for information. With the Fermi level at the valence-band top, the formation energy came out at 2.24 eV at a charge of +2.", "HSE06 often makes so wide a gap too narrow, by a few tenths of an eV or, in the widest, by over 2 eV, so levels may lie further from one edge or both than is given, and one just inside the true gap may be missed. The edges' error also passes into the formation energies of charged states, and of those with a shallow or localised carrier."]}, "run_times": {"this_property": ["Our DFT code, r²SCAN single point (8 atoms, 54 k-points): 5 s on 4 vCPUs (AMD EPYC 9R45).", "Our DFT code, HSE06 single point with band energies (8 atoms, 54 k-points, bands at 4 k-points): 18 s on 16 vCPUs (AMD EPYC).", "Our DFT code, r²SCAN single point with band energies (8 atoms, 108 k-points, bands at 4 k-points): 3 s on 4 vCPUs (AMD EPYC).", "Our DFT code, r²SCAN DFPT Γ-point phonons, permittivity and Born charges with their ground state (8 atoms, 5×5×5 k-mesh, further k-points of its own for the field's response): 19 s on 16 vCPUs (AMD EPYC).", "pydefect, finite-size charge corrections, 14 runs: 2 to 3 s each on 4 vCPUs, summing to 29 s.", "Its runs, timed or not, include those on the perfect crystal, and any on an element, but not those behind its hull of competing phases."]}}